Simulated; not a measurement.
{"formula": "AgBiP2Se6", "space_group": "R-3", "property": "point defect", "of": {"defect": "interstitial H"}, "method": {"name": "r²SCAN+rVV10 supercell at one k-point, searched from several starting structures in PBEsol, corrected for its size, and set against HSE06's band edges", "program": "VASP 6.6.1, with our DFT code for the band edges and the permittivity, and pydefect 0.10.1 for the correction", "known_error": "Hydrogen's levels were 0.07 eV from measured ones on average in eight semiconductors; formation energies were 0.5 eV off for Schottky and Frenkel pairs, nearly all in halides, and a like calculation of neutral oxygen vacancies was 0.8 eV off."}, "notes": ["Charges from +3 to −1 were calculated, in a supercell of 60 atoms whose images lie 11.5 Å apart. There, at one mean-value k-point, away from Γ, VASP relaxed 22 defect structures with PBEsol, and then, with r²SCAN+rVV10, the best at each charge that the defect held. A relaxation stops, often at its first step in the second functional, once it is predicted to gain under 4 meV more in the first or 8 meV in the second, and that gain is counted. One that runs out of steps may have up to 50 meV left. The size correction (after Kumagai and Oba) uses a static permittivity taken as 8 to 25 by axis. In our DFT code's perturbation theory with r²SCAN a polar vibration is too near zero in frequency to fix the permittivity, and that vibration is taken as real and very soft.", "H₂ is taken as no richer than at 1000 K and 1 bar, and all else is at 0 K.", "Only its likeliest places were calculated, so a lower one may have been missed. Only the nearest neighbours are listed, so longer bonds may be left out.", "The remaining notes are on the crystal's structure and ground state.", "r²SCAN+rVV10 puts Cu's and Ag's filled d levels too high, so such a compound's gap is typically 0.6 to 1.1 eV too narrow, and can close.", "With spin–orbit coupling a gap in r²SCAN+rVV10 is usually too narrow, so it needn't be nearer the real one than the gap without."], "caution": "The crystal's structure or ground state is in some doubt; see the notes after the results.", "structure": {"cell": {"a": 6.665, "c": 40.044}, "sites": [["Ag", "6c", 0, 0, 0.0932], ["Bi", "6c", 0, 0, 0.4125], ["P", "6c", 0, 0, 0.2223], ["P", "6c", 0, 0, 0.2789], ["Se", "18f", 0.0009, 0.3746, 0.6274], ["Se", "18f", 0.0113, 0.6475, 0.8716]], "relaxed_in": "r²SCAN+rVV10", "starting_structure": "a measured one from the Crystallography Open Database"}, "values": {"host_band_gap_eV": 2.04, "stable_charges": [1, -1], "transition_levels": [{"charges": "+1/-1", "above_valence_band_eV": 0.89, "below_conduction_band_eV": 1.15}], "formation_energy_with_fermi_level_at_valence_band_top_eV": {"+1": 0.44, "-1": 2.22}, "formation_energy_with_fermi_level_in_mid_gap_eV": 1.2, "growth_for_these_energies": {"favours_the_defect": "most", "chemical_potentials_from_elements_at_0_K_eV": {"H": -0.71}, "in_equilibrium_with": ["H₂ gas at 1000 K and 1 bar"]}}, "ground_state": {"method": "r²SCAN+rVV10", "program": "our DFT code", "energy_above_hull_meV_per_atom": 0, "magnetic_order": "none"}, "notes_on_the_results": {"notes": ["Aligned by the mean electrostatic potential, HSE06's valence-band top lies 0.21 eV below r²SCAN+rVV10's, and its conduction-band bottom 0.20 eV above r²SCAN+rVV10's, whose gap is 1.62 eV with the supercell's settings. These values leave out spin–orbit coupling, which narrows the ground state's gap by 0.36 eV. Unless it is said below, a deep level stays put while those edges move, so its depth changes by that edge's shift.", "The level (+1/−1) takes more than one electron at once (negative U), and there the charge 0 lies 0.46 eV higher with its hole self-trapped (and its self-interaction taken out).", "At a charge of +1, it has 1 Se at 1.61 Å. At a charge of −1, it has 1 P at 1.40 Å, and one P atom has moved 0.8 Å towards it.", "The following capture's numbers are only for information, and aren't settled, since one of its two states is never stable. At a charge of 0 the defect can capture an electron from the conduction-band bottom, which frees 1.61 eV. The atoms then move, by 6.7 amu^½ Å in mass-weighted distance, and give 0.36 eV to phonons, so the emission peaks at 1.25 eV. Of that relaxation, 0.13 eV is the correction for the cell's size, mostly for the ions' polarisation beyond it. The motion and its forces are only those within the cell. By the forces that set off that motion, the phonons' mean energy is 31 meV, and so the Huang–Rhys factor is 12. That makes the band 0.25 eV wide at half its height in the cold, and 0.34 eV at 300 K. The two states' parabolas cross 1.1 eV up, which is the classical barrier to capture without light. Any error in HSE06's gap passes into these energies. This capture is at the level (0/−1), 0.43 eV above the valence-band top and 1.61 eV below the conduction-band bottom. That isn't among the levels above, since the state at a charge of 0 misses being stable by 0.46 eV where it comes nearest. In that state the hole traps itself. 30% of its orbital is on one Ag, with 45% in all on four Se nearby. The Ag's 6 bonds to Se, of 2.74 to 3.06 Å, change by between −0.33 and +0.13 Å. The Ag moves 0.32 Å relative to those neighbours.", "With the Fermi level at the valence-band top, the formation energy is 1.79 eV at a charge of 0. By these runs that charge is never stable.", "The remaining notes are on the crystal's structure and ground state.", "The ground state's band edges weren't searched for again with spin–orbit coupling, so its gap with that may be too wide."]}, "run_times": {"this_property": ["Our DFT code, r²SCAN single point (20 atoms, 25 k-points): 11 s on 4 vCPUs (AMD EPYC).", "Our DFT code, r²SCAN single point (20 atoms, 98 k-points): 10 s on 16 vCPUs (AMD EPYC).", "Our DFT code, r²SCAN single point with band energies, 3 runs (20 atoms, 25 k-points): from 8 s (bands at 19 k-points) to 10 s (bands at 41 k-points) on 16 vCPUs (AMD EPYC), summing to 27 s.", "Our DFT code, r²SCAN single point with band energies (20 atoms, 49 k-points, bands at 4 k-points): 20 s on 4 vCPUs (AMD EPYC).", "Our DFT code, HSE06 single point with band energies (20 atoms, 25 k-points, bands at 3 k-points): 3.7 min on 16 vCPUs (AMD EPYC).", "Our DFT code, r²SCAN DFPT Γ-point phonons, permittivity and Born charges with their ground state (20 atoms, 32 k-points, further k-points of its own for the field's response): 3.4 min on 16 vCPUs (AMD EPYC).", "pydefect, finite-size charge corrections, 36 runs: 2 s each on 4 vCPUs (Intel Xeon), summing to 72 s.", "Its runs, timed or not, include those on the perfect crystal, and any on an element, but not those behind its hull of competing phases."]}}